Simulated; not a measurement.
{"formula": "RbLiSnSe2", "space_group": "C2/m", "property": "effective masses", "method": {"name": "r²SCAN+rVV10 without spin–orbit coupling or phonons, as the bare bands' conductivity masses, averaged over each edge's carriers at 300 K", "program": "The DFT code and BoltzTraP2 26.3.1", "known_error": "In our tests against HSE06 with spin–orbit coupling, r²SCAN's mean masses were 8% off for the electrons of 12 semiconductors and 13% off for the holes of nine, which were mostly too light."}, "notes": ["A carrier's mass is the harmonic mean over directions.", "The distance to the next band is the least at one k-point, among the states within 0.1 eV of the edge.", "Spin–orbit coupling on its heavy atoms can change the masses markedly.", "Coordinates of k are in the reciprocal axes of the conventional cell.", "The remaining notes are on the crystal's structure and ground state.", "The gap in r²SCAN+rVV10 is typically 20 to 30% too narrow, by our tests."], "caution": "Some of these results are doubtful; see the notes after them.", "values": {"electron_mass_mₑ": 0.4, "electron_masses_by_direction_mₑ": {"along b": 0.18, "at 3° from a": 0.6, "at 3° from the normal to the ab plane": 2.1}, "electron_density_of_states_mass_mₑ": 0.69, "effective_density_of_conduction_states_at_300_K_per_cm3": 1.4e+19, "conduction_bottom_at": "zone-boundary point k = (1, 0, 0)", "distance_to_the_next_conduction_band_eV": 0.58, "hole_mass_mₑ": 2.5, "hole_masses_by_direction_mₑ": {"at 21° from the normal to the ab plane": 1.6, "at 7° from [10−1]": 3.5, "along b": 4.1}, "hole_density_of_states_mass_mₑ": 5.3, "effective_density_of_valence_states_at_300_K_per_cm3": 3e+20, "valence_top_at": "Γ", "distance_to_the_next_valence_band_eV": 0.39}, "structure": {"cell": {"a": 14.661, "b": 4.097, "c": 10.336, "beta": 111.5}, "sites": [["Rb", "4i", 0.107, 0, 0.211], ["Li", "4i", 0.203, 0, 0.9001], ["Sn", "4i", 0.4336, 0, 0.3395], ["Se", "4i", 0.1807, 0, 0.6355], ["Se", "4i", 0.383, 0, 1.0603]], "relaxed_in": "r²SCAN+rVV10", "starting_structure": "a calculated one from the Alexandria database"}, "ground_state": {"method": "r²SCAN+rVV10", "program": "dft", "energy_above_hull_meV_per_atom": 26, "magnetic_order": "none"}, "notes_on_the_results": {"notes": ["HSE06 puts the valence top near k = (1, 0.28, −0.5), so the holes' masses may differ from these.", "The remaining notes are on the crystal's structure and ground state.", "The crystal's relaxation moved far from the starting structure.", "The crystal's strongest bonds, judged by their lengths, formed layers before its relaxation, and now form a three-dimensional network."]}, "run_times": {"this_property": ["r²SCAN+rVV10 single point with band energies, 6 runs (10 atoms, 36 k-points): from 4 s (bands at 56 k-points) to 24 s (bands at 320 k-points) on 16 vCPUs, summing to 85 s.", "r²SCAN+rVV10 single point with band energies (10 atoms, 36 k-points, bands at 2 k-points): 7 s on 4 vCPUs (AMD EPYC).", "BoltzTraP2, band interpolation and Boltzmann transport (10 atoms, 4 bands, 816 irreducible k-points): 23 s on 4 vCPUs (AMD EPYC).", "Together these used 25 vCPU-minutes."]}}